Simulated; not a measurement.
{"formula": "RhZn2Ge2", "space_group": "C2/m", "property": "plasma frequency and Fermi velocity", "method": {"name": "r²SCAN", "program": "The DFT code and BoltzTraP2 26.3.1", "known_error": "In our tests on 28 metals, its plasma frequencies missed the measured ones by 13% in the median and were mostly too high, most of all in the magnets Fe and FeSn, at 1.7 and 2.6 times the measured."}, "notes": ["BoltzTraP2 interpolated the bands from 1009 irreducible k-points. The sums over the Fermi surface are at 300 K, without spin–orbit coupling. The plasma frequency is Drude's, unscreened. All electrons are taken to have one mean free path λ, which isn't calculated. Correlations that make electrons heavier are left out."], "values": {"plasma_frequency_eV": 4.71, "rms_fermi_velocity_1e5_m_per_s": 6.89, "resistivity_times_mean_free_path_1e-16_ohm_m2": 16.6, "lowest_plasma_frequency_eV": 3.28, "highest_plasma_frequency_eV": 5.77, "resistivity_times_mean_free_path_along_best_axis_1e-16_ohm_m2": 11.5, "resistivity_times_mean_free_path_along_worst_axis_1e-16_ohm_m2": 30.9}, "structure": {"cell": {"a": 9.35, "b": 3.335, "c": 11.352, "beta": 116.23}, "sites": [["Rh", "4i", 0.1222, 0, 0.3136], ["Zn", "4i", 0.1654, 0, 0.7066], ["Zn", "4i", 0.4298, 0, 0.1336], ["Ge", "4i", 0.141, 0, 0.0948], ["Ge", "4i", 0.3828, 0, 0.5275]], "relaxed_in": "r²SCAN", "starting_structure": "a calculated one from the Alexandria database"}, "ground_state": {"method": "r²SCAN", "program": "dft", "energy_above_hull_meV_per_atom": 158, "magnetic_order": "none"}, "notes_on_the_results": {"notes": ["The plasma frequency is 5.77 eV along b, 4.74 at 13° from [101] and 3.28 along [10−1], with a root mean square of 4.71. On their own k-mesh, these sums have 0.28 states per eV and atom at the Fermi level.", "The resistivity times λ is 11.5 × 10⁻¹⁶ Ω m² along b, 16.2 at 9° from [101] and 30.9 at 4° from [10−1], with a harmonic mean of 16.6."]}, "run_times": {"this_property": ["r²SCAN single point with band energies, 5 runs (10 atoms, 288 k-points): from 15 s (bands at 320 k-points) to 60 s (bands at 1,009 k-points) on 16 vCPUs, summing to 2.5 min.", "BoltzTraP2, band interpolation and Boltzmann transport, 3 runs (10 atoms, 5 bands): from 7 s (148 irreducible k-points) to 11 s (1,009 irreducible k-points) on 4 vCPUs (AMD EPYC), summing to 28 s.", "Together these used 43 vCPU-minutes."]}}